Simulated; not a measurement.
{"material": "amorphous SiO₂/largely crystalline HfO₂ with an oxide layer of 50% Ca and 50% Po", "family": "dipole layers between amorphous silica and largely crystalline hafnia", "design": {"dopant": "Ca", "codopant": "Po", "share": 50}, "added_cations_1e14_per_cm2": {"Ca": 3.63, "Po": 3.63}, "method": "Learned potentials made this structure. NEP89 quenched the two films, and PET-MAD relaxed them, and then, with every mass set to 25 u, melted the middle of the stack at 5000 K, held it at 3200 K for 4.5 ps, cooled it to 1400 K in 9 ps and then to 100 K, and relaxed it. r²SCAN at 500 eV (PAW, Γ point, dipole correction) then relaxed it for up to 12 steps, towards 0.12 eV/Å. Atoms tagged 0 stayed where the potentials put them, and those tagged 2 moved as one body. The undoped stacks' and crystalline oxides' values were calculated beforehand in the DFT code, with the same PAW files. A threshold shift is the vacuum step of a blank, which is the same stack with a layer of HfO₂, less this stack's.", "check_against_measurements": "This method missed its check: for six elements, differences between mean shifts were 0.32 V off, where 0.25 was allowed and predicting no change gives 0.44. That supports a large change's direction, and not its size. The other quantities are unchecked. No measured shift was compared for Ca. No measured shift was compared for Po.", "limits": "There is no silicon channel, gate metal or fixed charge, and the layer was put at the interface by hand. The potentials have no explicit long-range electrostatics. PET-MAD's energies favour large dipoles more than r²SCAN's do, so it probably exaggerates differences between layers. The slab's free faces can set its gap. The melt's height is fixed by an assumed volume for each oxide, which the added thickness mostly repeats.", "note": "This is one small glass. Its step scatters from glass to glass by 0.6 to 1.2 V, depending on the layer, so only the mean of many is a prediction. A state's shares are as the DFT code divides it among the atoms, and another division would give other shares.", "zero_of_the_shifts": "The blank only adds HfO₂ to HfO₂, which should shift nothing, yet its vacuum step lies 0.26 ± 0.05 V from that of the stack with no layer, for an unknown cause. So the zero of these shifts is unsure by about that much, and those from the blank were mostly more negative than the measured ones.", "threshold_shift_of_all_cells_V": {"mean": -0.968, "standard_error": 0.074, "cells": 127, "mean_from_the_stack_with_no_layer": -0.707}, "r2SCAN": {"vacuum_step_hafnia_less_silica_eV": -0.264, "slab_gap_eV": 2.884, "highest_filled_state_shares": {"O": 0.96, "Si": 0.0, "Hf": 0.04, "Ca": 0.0, "Po": 0.0}, "lowest_empty_state_shares": {"O": 0.5, "Si": 0.03, "Hf": 0.03, "Ca": 0.0, "Po": 0.44}, "threshold_shift_V": -0.711, "largest_force_left_eV_per_angstrom": 0.079, "dopants": {"Ca": {"effective_coordination_number": 5.77, "oxygen_bond_angstrom": 2.394, "share_of_its_oxygens_on_Si": 0.38, "share_of_its_oxygens_on_Hf": 0.75}, "Po": {"effective_coordination_number": 3.83, "oxygen_bond_angstrom": 2.098, "share_of_its_oxygens_on_Si": 0.76, "share_of_its_oxygens_on_Hf": 0.35}}, "Si_O_Si_bridges": 36, "oxygens_on_one_Si": 24, "O_O_bonds": 0}, "structure_from_the_learned_potentials": {"cell_angstrom": [10.5, 10.5, 29.0], "elements": "O O O O O O Si O Si Si Si O O O O O Si Si Si O O O O O O Si Si Si O O O Si O O O O Si O O O O Si O O O O Si Si O O Si Si O O Si O O O O O Si Si Si Si O O O Si O O O Si O O Hf O O Hf O Hf O O O Hf O Hf O O O O Hf O Hf Hf Hf Hf O O O O O O Hf O O O Hf O Hf O O O O Hf O O Hf Hf O O O Hf O O Hf O Hf O O O Hf Hf O O O Hf Hf O O O O Hf O O O O O O Ca Po O Po O Ca Po O O Ca O O O Po Ca O", "tags": "10111001101101000101001001100010000101111001000010001111001111100101010121112212222122111221211121121122211112112222121221122112211122122111222111111111111111111111", "positions_angstrom": [[8.247, 2.416, 10.015], [5.072, 6.774, 6.352], [5.712, 6.051, 9.814], [9.111, 7.623, 15.58], [2.511, 10.284, 11.836], [7.881, 7.636, 6.014], [1.552, 8.604, 6.357], [5.541, 8.709, 10.266], [4.178, 5.562, 9.683], [4.148, 9.952, 6.19], [0.752, 4.389, 18.486], [3.378, 6.718, 10.555], [2.979, 3.093, 6.259], [4.33, 0.526, 9.997], [3.766, 5.393, 8.082], [9.77, 1.144, 8.446], [4.413, 2.364, 6.49], [5.784, 10.34, 10.329], [8.202, 1.289, 8.85], [4.033, 4.192, 10.54], [1.189, 4.68, 7.841], [5.832, 3.13, 6.182], [10.436, 10.346, 12.312], [2.469, 7.542, 7.222], [9.342, 5.638, 5.293], [1.812, 6.688, 11.001], [0.179, 0.294, 13.872], [9.357, 4.074, 5.74], [6.7, 7.83, 8.206], [0.802, 9.751, 7.221], [1.095, 6.745, 9.557], [0.252, 5.694, 8.702], [4.373, 0.968, 5.642], [9.897, 6.681, 7.701], [2.63, 5.498, 5.758], [7.854, 7.4, 10.519], [3.447, 0.871, 8.644], [1.128, 5.274, 19.821], [0.703, 9.918, 9.843], [5.365, 2.832, 12.48], [7.964, 6.564, 13.284], [7.42, 2.819, 6.462], [1.883, 1.278, 8.46], [5.177, 7.551, 14.414], [0.444, 3.66, 5.652], [4.423, 2.023, 8.079], [1.805, 4.212, 6.384], [0.62, 0.262, 8.46], [7.951, 2.021, 12.692], [3.784, 10.035, 7.782], [9.432, 7.019, 6.161], [6.34, 7.835, 6.629], [2.803, 3.133, 12.666], [9.662, 5.014, 9.693], [6.46, 7.471, 9.728], [4.59, 5.251, 12.974], [8.34, 2.939, 5.054], [7.462, 1.465, 7.396], [2.858, 7.312, 13.478], [5.855, 0.015, 11.952], [4.171, 3.832, 12.131], [8.976, 6.378, 14.548], [4.065, 6.396, 14.068], [3.541, 6.37, 6.807], [8.438, 3.956, 7.138], [8.058, 4.418, 11.77], [2.795, 9.296, 5.484], [8.645, 2.882, 11.51], [5.598, 9.187, 6.064], [7.162, 0.183, 9.533], [0.24, 7.899, 5.618], [1.066, 9.659, 11.388], [7.788, 3.119, 21.928], [4.139, 1.385, 20.288], [4.171, 10.144, 19.351], [8.353, 10.3, 17.935], [7.787, 10.12, 21.928], [3.949, 1.366, 22.425], [9.333, 0.074, 14.714], [1.284, 6.615, 23.52], [7.832, 1.368, 23.885], [10.316, 6.617, 22.126], [10.315, 3.116, 22.128], [8.035, 5.014, 17.289], [2.579, 4.865, 23.896], [1.284, 3.115, 23.52], [9.12, 8.534, 20.252], [6.062, 9.037, 19.45], [9.167, 4.842, 20.349], [7.831, 4.867, 23.883], [6.539, 3.114, 23.515], [8.027, 6.679, 18.582], [9.201, 4.866, 22.412], [5.165, 3.201, 19.825], [2.698, 6.63, 19.845], [7.662, 10.27, 19.804], [0.138, 1.365, 23.941], [3.974, 4.845, 20.248], [10.458, 6.051, 14.013], [5.392, 1.364, 23.946], [4.701, 3.17, 17.874], [6.791, 10.4, 15.273], [1.285, 10.114, 23.521], [0.137, 4.866, 23.942], [2.538, 6.618, 21.939], [3.59, 5.543, 15.355], [6.146, 7.259, 18.403], [6.794, 4.205, 19.543], [4.044, 4.928, 17.204], [10.314, 10.115, 22.129], [3.682, 8.378, 20.309], [9.186, 1.152, 20.3], [5.062, 10.115, 22.133], [6.538, 6.614, 23.514], [2.579, 1.368, 23.897], [5.391, 8.364, 23.946], [5.143, 9.217, 15.804], [9.202, 1.366, 22.413], [2.117, 4.476, 17.596], [2.536, 3.12, 21.937], [7.789, 6.619, 21.927], [9.844, 6.632, 19.661], [4.09, 6.676, 18.27], [2.579, 8.367, 23.894], [3.951, 8.365, 22.423], [1.062, 7.717, 19.352], [6.314, 1.313, 13.641], [5.391, 4.865, 23.945], [7.831, 8.366, 23.882], [1.327, 9.776, 14.45], [8.567, 9.481, 16.156], [8.53, 3.01, 19.649], [0.137, 8.364, 23.942], [5.062, 3.115, 22.133], [6.616, 8.29, 16.818], [6.538, 10.114, 23.515], [9.202, 8.365, 22.412], [8.349, 5.076, 15.327], [8.138, 3.12, 17.628], [6.697, 1.532, 19.501], [5.063, 6.614, 22.131], [3.949, 4.865, 22.424], [2.536, 10.121, 21.938], [6.079, 5.559, 17.102], [0.252, 9.493, 16.943], [2.356, 10.29, 18.558], [1.191, 8.058, 11.657], [1.372, 5.352, 11.756], [6.412, 1.7, 17.049], [9.173, 6.147, 11.436], [0.021, 3.014, 18.804], [0.945, 3.726, 13.227], [4.788, 10.441, 17.405], [0.366, 9.931, 19.492], [2.017, 10.453, 16.484], [6.221, 2.648, 15.019], [4.46, 10.408, 14.161], [6.748, 4.457, 13.717], [10.275, 2.976, 11.71], [3.094, 8.749, 16.158], [10.096, 5.444, 17.83], [4.054, 9.147, 12.603], [1.216, 7.584, 15.174], [0.732, 1.799, 14.076]]}, "structure_after_r2SCAN": {"cell_angstrom": [10.5, 10.5, 29.0], "elements": "O O O O O O Si O Si Si Si O O O O O Si Si Si O O O O O O Si Si Si O O O Si O O O O Si O O O O Si O O O O Si Si O O Si Si O O Si O O O O O Si Si Si Si O O O Si O O O Si O O Hf O O Hf O Hf O O O Hf O Hf O O O O Hf O Hf Hf Hf Hf O O O O O O Hf O O O Hf O Hf O O O O Hf O O Hf Hf O O O Hf O O Hf O Hf O O O Hf Hf O O O Hf Hf O O O O Hf O O O O O O Ca Po O Po O Ca Po O O Ca O O O Po Ca O", "tags": "10111001101101000101001001100010000101111001000010001111001111100101010121112212222122111221211121121122211112112222121221122112211122122111222111111111111111111111", "positions_angstrom": [[8.236, 2.428, 9.999], [5.072, 6.774, 6.352], [5.702, 6.062, 9.811], [9.203, 7.639, 15.472], [2.518, 10.155, 11.805], [7.881, 7.636, 6.014], [1.552, 8.604, 6.357], [5.546, 8.707, 10.264], [4.172, 5.562, 9.688], [4.148, 9.952, 6.19], [0.779, 4.312, 18.464], [3.364, 6.7, 10.581], [2.979, 3.093, 6.259], [4.326, 0.523, 9.997], [3.766, 5.393, 8.082], [9.77, 1.144, 8.446], [4.413, 2.364, 6.49], [5.784, 10.341, 10.338], [8.202, 1.289, 8.85], [4.056, 4.176, 10.519], [1.189, 4.68, 7.841], [5.832, 3.13, 6.182], [10.416, 10.353, 12.278], [2.469, 7.542, 7.222], [9.342, 5.638, 5.293], [1.782, 6.672, 10.997], [0.135, 0.298, 13.85], [9.357, 4.074, 5.74], [6.7, 7.83, 8.206], [0.802, 9.751, 7.221], [1.135, 6.734, 9.52], [0.252, 5.694, 8.702], [4.373, 0.968, 5.642], [9.897, 6.681, 7.701], [2.63, 5.498, 5.758], [7.848, 7.378, 10.545], [3.447, 0.871, 8.644], [1.152, 5.19, 19.798], [0.703, 9.903, 9.829], [5.385, 2.827, 12.49], [7.968, 6.515, 13.304], [7.42, 2.819, 6.462], [1.883, 1.278, 8.46], [5.117, 7.559, 14.346], [0.444, 3.66, 5.652], [4.423, 2.023, 8.079], [1.805, 4.212, 6.384], [0.62, 0.262, 8.46], [7.973, 1.971, 12.667], [3.784, 10.035, 7.782], [9.432, 7.019, 6.161], [6.34, 7.835, 6.629], [2.803, 3.138, 12.622], [9.67, 5.036, 9.7], [6.47, 7.471, 9.733], [4.576, 5.246, 12.938], [8.34, 2.939, 5.054], [7.462, 1.465, 7.396], [2.828, 7.294, 13.402], [5.856, -0.002, 11.953], [4.187, 3.811, 12.115], [8.957, 6.304, 14.588], [4.026, 6.38, 14.033], [3.541, 6.37, 6.807], [8.438, 3.956, 7.138], [8.036, 4.393, 11.786], [2.795, 9.296, 5.484], [8.64, 2.87, 11.506], [5.598, 9.187, 6.064], [7.163, 0.18, 9.532], [0.24, 7.899, 5.618], [1.039, 9.621, 11.382], [7.777, 3.021, 21.907], [4.194, 1.307, 20.249], [4.228, 10.064, 19.341], [8.166, 10.299, 17.806], [7.777, 10.022, 21.908], [3.938, 1.268, 22.404], [9.26, 0.136, 14.668], [1.273, 6.516, 23.499], [7.821, 1.27, 23.864], [10.305, 6.518, 22.105], [10.304, 3.018, 22.107], [7.979, 4.859, 17.416], [2.568, 4.767, 23.875], [1.274, 3.016, 23.5], [9.152, 8.486, 20.215], [6.102, 8.954, 19.404], [9.177, 4.735, 20.314], [7.82, 4.769, 23.862], [6.528, 3.016, 23.494], [8.0, 6.625, 18.581], [9.191, 4.768, 22.392], [5.257, 3.113, 19.803], [2.726, 6.536, 19.829], [7.753, 10.151, 19.758], [0.127, 1.267, 23.92], [4.043, 4.752, 20.216], [10.418, 5.877, 14.031], [5.381, 1.266, 23.925], [4.721, 3.097, 17.872], [6.756, 10.352, 15.202], [1.274, 10.016, 23.5], [0.126, 4.768, 23.921], [2.527, 6.52, 21.918], [3.571, 5.51, 15.308], [6.137, 7.21, 18.317], [6.894, 4.109, 19.307], [4.056, 4.843, 17.171], [10.303, 10.017, 22.108], [3.691, 8.304, 20.275], [9.278, 1.004, 20.266], [5.052, 10.017, 22.112], [6.527, 6.516, 23.493], [2.568, 1.27, 23.876], [5.38, 8.266, 23.925], [5.096, 9.228, 15.791], [9.191, 1.267, 22.392], [2.114, 4.43, 17.534], [2.526, 3.022, 21.917], [7.778, 6.521, 21.907], [9.849, 6.546, 19.646], [4.082, 6.598, 18.223], [2.568, 8.269, 23.874], [3.94, 8.267, 22.402], [1.079, 7.628, 19.39], [6.348, 1.289, 13.64], [5.38, 4.767, 23.925], [7.82, 8.268, 23.862], [1.237, 9.756, 14.44], [8.545, 9.459, 16.09], [8.657, 2.864, 19.606], [0.126, 8.266, 23.922], [5.052, 3.017, 22.112], [6.583, 8.216, 16.704], [6.528, 10.016, 23.494], [9.191, 8.267, 22.392], [8.27, 5.091, 15.422], [8.302, 2.95, 17.585], [6.783, 1.464, 19.542], [5.052, 6.516, 22.11], [3.938, 4.766, 22.404], [2.526, 10.023, 21.918], [6.054, 5.482, 17.055], [0.159, 9.456, 16.934], [2.384, 10.227, 18.559], [1.066, 8.011, 11.638], [1.306, 5.35, 11.744], [6.511, 1.6, 17.081], [9.141, 6.104, 11.467], [0.124, 2.903, 18.803], [0.949, 3.702, 13.207], [4.842, 10.384, 17.404], [0.65, 9.832, 19.915], [1.881, 10.397, 16.544], [6.264, 2.608, 15.026], [4.393, 10.388, 14.134], [6.711, 4.461, 13.801], [10.266, 2.996, 11.697], [3.034, 8.766, 16.135], [10.076, 5.34, 17.838], [4.072, 9.104, 12.614], [1.171, 7.572, 15.11], [0.721, 1.798, 14.051]]}, "run_times": ["melt and quench of 2 cells with the learned potential PET-MAD, 64 runs (164 atoms): 1,978 to 8,835 s each on 4 vCPUs (AMD EPYC, Intel Xeon).", "r²SCAN relaxation, 127 runs (164 atoms): 495 to 2,556 s each on 16 vCPUs (AMD EPYC, Intel Xeon).", "HSE06 single point, 4 runs (164 atoms): 1,406 to 2,789 s each on 16 vCPUs (Intel Xeon)."]}